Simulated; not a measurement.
{"formula": "Mg6In5Sn", "space_group": "Immm", "property": "Bader charges", "method": {"name": "r²SCAN, with Bader's analysis of the density", "program": "our DFT code", "known_error": "In our tests on over 100 crystals, our DFT code's and VASP's mean charges of an element differed by 0.01 e in the median, and by about 0.3 e at most, in perchlorates, where our DFT code's match a calculation with all the electrons."}, "notes": ["Sites are numbered by element in the order of the structure's list, and are given only where an element's atoms differ by 0.05 e or more.", "A Bader charge is not an oxidation state: in a salt it's usually smaller, and in an alloy it also counts how the atoms share the space.", "Our own script averages the atoms' charges, and gives any maximum of the density on a bond between two like atoms of a non-metal or metalloid to those atoms.", "Electrons between the atoms, as in an electride, count as an atom's unless the density has a maximum there.", "The values leave out spin–orbit coupling."], "structure": {"cell": {"a": 4.574, "b": 8.734, "c": 13.709}, "sites": [["Mg", "4g", 0, 0.2511, 0], ["Mg", "8l", 0, 0.2492, 0.3336], ["In", "2b", 0, 0.5, 0.5], ["In", "4i", 0, 0, 0.165], ["In", "4j", 0.5, 0, 0.3296], ["Sn", "2c", 0.5, 0.5, 0]], "relaxed_in": "r²SCAN", "starting_structure": "a calculated one from the Alexandria database"}, "values": {"mean_charges_e": {"Mg": 1.43, "In": -1.38, "Sn": -1.68}, "charges_of_unlike_sites_e": {"In1": -1.4, "In2": -1.4, "In3": -1.34}, "mean_basin_volumes_Å3": {"Mg": 8.2, "In": 36.8, "Sn": 40.4}}, "ground_state": {"method": "r²SCAN", "program": "our DFT code", "energy_above_hull_meV_per_atom": 31, "magnetic_order": "none"}, "run_times": {"this_property": ["Our DFT code, r²SCAN single point with Bader charges (12 atoms, 324 k-points): 12 s on 16 vCPUs (AMD EPYC)."]}}